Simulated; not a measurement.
{"material": "amorphous Hf₃₇La₃₇Al₂₆ oxide", "family": "amorphous high-κ oxides", "design": {"base": "Al", "second": "Hf", "second_percent": 37, "third": "La", "third_percent": 37, "fourth": null, "fourth_percent": 0, "nitrogen": 0}, "nominal_atomic_percent": {"Al": 9.68, "Hf": 13.78, "La": 13.78, "O": 62.76}, "method": "One cell of this glass, which learned potentials quenched from the melt and DFT then relaxed. One cell's values scatter about the glass's. Springs kept the hot anions from pairing. So fast a quench leaves more disorder than a real glass has, and the composition may really crystallise or unmix. VASP then calculated the cells in r²SCAN+rVV10 at one k-point, without spin. A cell counts as relaxed if no force is over 0.15 eV/Å. A learned potential proposes how the ions follow a strain or a field, and directions in which it slides are pinned. That can leave one cell's modulus a fifth too high. The moduli are Voigt's averages, an upper bound. Neighbours are counted within 1.32 times the cation's usual distance to its three nearest anions, and their means are over the cations. The mean bond length averages each kind of bond's median. The formation energy is from the elements' crystals and molecules, whose runs had their own cutoff and k-meshes, with no correction. The electrons' responses are plain r²SCAN's. The spectrum is of independent electrons on a finer mesh, with the empty bands raised by HSE06's shift. Tauc's line is fitted where α is 30,000 to 200,000 per cm, and no gap is given where it ends well below the cells' lowest transitions. The index is at 633 nm, from ε∞ in a finite field, with that spectrum's dispersion.", "check_against_measurements": {"summary": "Against measurements on dense films and bulk glasses of oxides and oxynitrides, this method's mean error, and its root-mean-square error in a change, were: density 1% low and 5% (45 cases); Young's modulus 18% low and 21% (29 cases); index 1% high and 3% (34 cases); dielectric constant κ 3% low and 37% (76 cases); Tauc gap 13% low and 23% (31 cases, and 1 with no value). Over amorphous materials of all sorts, they were 1% high and 2% for 50 bond lengths, and 1% high and 13% for 53 coordination numbers. No formation energy or thermal conductivity was compared.", "properties": {"density": {"bar": "met", "least_change_taken_as_resolved": "12%"}, "Young's modulus": {"bar": "missed, with an error in a change of 21% (23% among films), against a bar of 11% and 64% for predicting no change", "least_change_taken_as_resolved": "26%"}, "refractive index": {"bar": "missed, with an error in a change of 4.1% among films, against a bar of 3.5% and 19% for predicting no change", "least_change_taken_as_resolved": "7%"}, "dielectric constant κ": {"bar": "missed, with an error in a change of 37% (45% among films), against a bar of 15% and 90% for predicting no change", "least_change_taken_as_resolved": "57%"}, "Tauc gap": {"bar": "missed, with an error in a change of 23%, against a bar of 9% and 39% for predicting no change", "least_change_taken_as_resolved": "26%"}, "mean bond length": {"bar": "missed, with an error in a change of 2.7% among films, against a bar of 2% and 22% for predicting no change", "least_change_taken_as_resolved": "4%"}, "mean coordination number": {"bar": "missed, with an error in a change of 13% (15% among films), against a bar of 10% and 69% for predicting no change", "least_change_taken_as_resolved": "17%"}}}, "known_limit": "In the comparison with measurements, five of nine films with much La or Zr had a calculated κ of 1.6 to 1.8 times the measured one, though two of LaLuO₃ had a third too little. So a rise in κ that comes from adding either may not be real.", "atoms_in_the_cell": {"Al": 10, "Hf": 14, "La": 14, "O": 64}, "density_g_per_cm3": 6.578, "youngs_modulus_gpa": 103.887, "mean_coordination": 5.816, "mean_bond_length_angstrom": 2.188, "formation_energy_ev_per_atom": -3.616, "bulk_modulus_gpa": 88.274, "shear_modulus_gpa": 39.838, "failures": [], "structure_from_the_learned_potential": {"cubic_cell_side_angstrom": 11.325, "positions_angstrom": {"Al": [[3.002, 3.203, 9.403], [2.635, 10.492, 5.804], [9.646, 10.372, 3.376], [7.835, 10.205, 6.412], [8.473, 9.289, 0.726], [0.233, 5.077, 8.259], [10.318, 4.04, 4.918], [2.866, 1.978, 6.607], [7.397, 7.389, 5.868], [7.134, 8.018, 2.851]], "Hf": [[8.769, 3.473, 8.125], [9.631, 8.033, 8.553], [3.299, 6.096, 8.988], [6.043, 7.992, 10.283], [0.117, 1.609, 8.507], [1.393, 8.745, 3.243], [1.344, 9.265, 8.363], [0.26, 10.601, 10.925], [1.766, 2.211, 0.608], [0.99, 7.377, 0.144], [2.184, 5.313, 5.443], [3.183, 9.998, 0.818], [4.797, 7.99, 7.11], [6.409, 11.25, 1.367]], "La": [[4.292, 2.96, 3.506], [8.82, 5.848, 11.155], [7.451, 4.991, 3.288], [9.448, 2.013, 1.484], [5.36, 10.519, 4.511], [0.779, 1.376, 4.181], [8.47, 0.056, 9.655], [5.382, 4.323, 6.95], [7.816, 1.911, 5.37], [4.229, 6.361, 1.642], [10.471, 7.364, 5.243], [0.721, 4.999, 2.524], [4.153, 11.18, 9.128], [6.006, 3.689, 11.152]], "O": [[4.414, 4.369, 9.202], [0.456, 5.567, 6.589], [1.105, 1.764, 6.782], [5.962, 6.75, 2.976], [3.319, 3.499, 5.825], [1.893, 4.597, 8.77], [3.349, 0.76, 5.351], [8.06, 7.701, 9.824], [5.99, 0.98, 3.043], [3.841, 9.21, 5.771], [2.563, 6.368, 10.809], [11.212, 8.508, 7.263], [3.508, 6.073, 6.799], [6.987, 9.805, 11.177], [9.7, 2.637, 3.988], [1.612, 2.03, 9.786], [6.652, 0.184, 6.319], [3.456, 3.039, 11.182], [6.107, 6.228, 11.292], [2.241, 2.346, 2.573], [10.951, 6.181, 0.742], [1.414, 7.137, 4.532], [6.25, 9.528, 2.663], [1.902, 7.087, 1.97], [0.746, 3.827, 4.676], [3.194, 9.637, 2.766], [8.498, 10.591, 1.966], [1.318, 10.237, 4.732], [5.376, 4.218, 1.953], [2.889, 8.003, 8.254], [4.403, 8.51, 0.175], [9.708, 9.764, 10.946], [7.904, 4.207, 9.737], [0.236, 8.497, 9.918], [5.211, 6.831, 8.803], [10.454, 1.01, 10.811], [1.05, 9.224, 1.077], [2.474, 10.731, 7.521], [7.319, 1.327, 0.216], [3.713, 2.038, 8.149], [8.084, 7.469, 4.272], [8.232, 7.756, 1.486], [0.124, 3.229, 1.067], [7.018, 2.8, 7.446], [10.046, 5.422, 3.867], [10.429, 6.19, 9.065], [6.001, 6.466, 6.22], [10.776, 3.552, 8.626], [10.68, 8.914, 3.365], [4.602, 0.031, 0.399], [0.08, 10.919, 8.885], [2.33, 10.102, 10.166], [8.797, 10.548, 4.939], [6.292, 3.554, 4.754], [8.189, 4.073, 1.328], [5.392, 9.341, 8.617], [3.017, 5.072, 3.585], [10.675, 0.371, 2.85], [6.594, 8.934, 6.091], [9.16, 4.045, 6.239], [1.66, 0.272, 0.806], [8.66, 9.84, 7.915], [8.756, 7.215, 6.942], [9.375, 1.526, 8.054]]}}, "structure_relaxed_by_dft": {"cubic_cell_side_angstrom": 11.314, "positions_angstrom": {"Al": [[3.001, 3.201, 9.4], [2.625, 10.477, 5.804], [9.637, 10.364, 3.358], [7.819, 10.187, 6.397], [8.457, 9.273, 0.7], [0.234, 5.073, 8.262], [10.284, 4.038, 4.896], [2.855, 1.967, 6.605], [7.397, 7.374, 5.871], [7.137, 8.019, 2.858]], "Hf": [[8.767, 3.475, 8.112], [9.628, 8.048, 8.557], [3.308, 6.085, 8.979], [6.029, 7.981, 10.276], [0.109, 1.598, 8.505], [1.393, 8.747, 3.236], [1.353, 9.249, 8.36], [0.263, 10.584, 10.917], [1.772, 2.213, 0.603], [1.013, 7.364, 0.145], [2.176, 5.315, 5.444], [3.179, 9.985, 0.82], [4.795, 7.966, 7.096], [6.404, 11.246, 1.365]], "La": [[4.288, 2.955, 3.512], [8.829, 5.852, 11.14], [7.448, 4.99, 3.293], [9.442, 2.023, 1.465], [5.33, 10.492, 4.492], [0.788, 1.381, 4.173], [8.46, 0.066, 9.648], [5.369, 4.307, 6.944], [7.798, 1.897, 5.367], [4.228, 6.358, 1.669], [10.466, 7.374, 5.253], [0.717, 5.011, 2.528], [4.161, 11.179, 9.129], [6.014, 3.707, 11.142]], "O": [[4.42, 4.354, 9.193], [0.467, 5.58, 6.598], [1.098, 1.747, 6.776], [5.957, 6.763, 3.01], [3.297, 3.498, 5.832], [1.899, 4.587, 8.759], [3.336, 0.76, 5.341], [8.052, 7.714, 9.838], [5.99, 0.982, 3.05], [3.825, 9.188, 5.768], [2.575, 6.34, 10.806], [11.194, 8.513, 7.256], [3.515, 6.075, 6.786], [6.967, 9.805, 11.16], [9.644, 2.652, 3.957], [1.609, 2.037, 9.775], [6.63, 0.17, 6.299], [3.457, 3.044, 11.177], [6.091, 6.209, 11.278], [2.244, 2.334, 2.572], [10.944, 6.19, 0.75], [1.405, 7.123, 4.513], [6.251, 9.527, 2.648], [1.918, 7.09, 1.967], [0.723, 3.827, 4.681], [3.198, 9.652, 2.782], [8.498, 10.579, 1.944], [1.303, 10.232, 4.733], [5.384, 4.216, 1.97], [2.89, 7.979, 8.254], [4.406, 8.497, 0.193], [9.693, 9.75, 10.911], [7.915, 4.204, 9.73], [0.246, 8.478, 9.912], [5.214, 6.815, 8.794], [10.448, 1.013, 10.773], [1.055, 9.217, 1.084], [2.482, 10.716, 7.52], [7.303, 1.332, 0.193], [3.71, 2.039, 8.143], [8.089, 7.485, 4.278], [8.212, 7.749, 1.481], [0.129, 3.236, 1.075], [7.012, 2.783, 7.459], [10.03, 5.431, 3.859], [10.417, 6.189, 9.065], [6.01, 6.439, 6.219], [10.769, 3.546, 8.616], [10.673, 8.909, 3.354], [4.596, 0.032, 0.403], [0.101, 10.903, 8.881], [2.331, 10.062, 10.162], [8.782, 10.539, 4.921], [6.284, 3.556, 4.764], [8.193, 4.079, 1.324], [5.383, 9.328, 8.625], [3.01, 5.065, 3.582], [10.669, 0.375, 2.837], [6.579, 8.912, 6.096], [9.139, 4.051, 6.223], [1.673, 0.273, 0.783], [8.645, 9.834, 7.903], [8.753, 7.215, 6.95], [9.368, 1.521, 8.026]]}}, "run_times": ["melt and quench on the learned potential PET-MAD-S 1.6 (with VASP's single points, to correct its pressure), 6 runs (102 atoms): 4,967 to 7,287 s each on 4 vCPUs (AMD EPYC, Intel Xeon).", "r²SCAN+rVV10 relaxation in VASP, 6 runs (102 atoms): 626 to 1,344 s each on 16 vCPUs (AMD EPYC, Intel Xeon).", "r²SCAN response to a field in VASP, 4 runs (102 atoms): 2,792 to 3,527 s each on 16 vCPUs (AMD EPYC).", "r²SCAN+rVV10 force constants in VASP, 4 runs (102 atoms): 794 to 2,473 s each on 16 vCPUs (AMD EPYC).", "r²SCAN+rVV10 elastic constants in VASP, 6 runs (102 atoms): 1,375 to 3,551 s each on 16 vCPUs (AMD EPYC, Intel Xeon).", "HSE06 levels in VASP, 4 runs (102 atoms): 320 to 505 s each on 16 vCPUs (AMD EPYC, Intel Xeon).", "r²SCAN optical spectrum in VASP, 4 runs (102 atoms): 1,114 to 1,956 s each on 16 vCPUs (AMD EPYC)."]}